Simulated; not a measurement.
{"formula": "TiAl", "space_group": "P4/mmm", "property": "relaxed structure and ground state", "method": {"name": "PBE+D3", "program": "dft", "in_general": "The crystal is relaxed with density functional theory in a plane-wave PAW code, using PBE+D3, with spin. That is PBE, a GGA functional, with the D3(BJ) correction for dispersion forces. DFT starts from a learned potential's guess (PET-MAD or PET-OMat) where that lies near the starting structure, and from the starting structure too where the guess goes far. A few collinear magnetic orders are tried wherever a moment survives, and the relaxation keeps the starting symmetry unless such an order lowers it. All this is at 0 K, for perfectly ordered crystals, without zero-point energy, spin–orbit coupling or a Hubbard U."}, "structure": {"cell": {"a": 2.783, "c": 4.012}, "sites": [["Ti", "1a", 0, 0, 0], ["Al", "1d", 0.5, 0.5, 0.5]], "relaxed_in": "PBE+D3", "starting_structure": "a calculated one from the Materials Project", "before_relaxation": {"space_group": "P4/mmm", "cell": {"a": 2.811, "c": 4.066}, "sites": [["Ti", "1a", 0, 0, 0], ["Al", "1d", 0.5, 0.5, 0.5]]}}, "values": {"volume_Å3_per_atom": 15.54, "density_g_per_cm3": 4.0, "formation_energy_eV_per_atom": -0.41, "band_gap_eV": 0.0, "magnetic_order": "none"}, "notes_on_the_results": {"notes": ["Relaxed TiAl: space group P4/mmm, 2 atoms in the primitive cell, 15.54 Å³ per atom, 4.00 g/cm³", "Neighbours: Ti has 4 Ti at 2.78 Å and 8 Al at 2.81 Å [cuboctahedron]. Al has 4 Al at 2.78 Å and 8 Ti at 2.81 Å [cuboctahedron].", "Formation energy: −0.410 eV per atom, from ω-Ti (space group P6/mmm; PBE+D3 puts this form 15 meV per atom lower than hcp Ti) and fcc Al (space group Fm-3m).", "Magnetism: no moments. No lower state came from starting with parallel or opposed spins. The first, coarse run had moments, which died in the relaxation.", "Band gap (PBE+D3): none, so it is a metal. The density of states at the Fermi level, averaged over about 0.1 eV, is 0.87 per eV per atom."]}, "run_times": {"this_calculation": ["PBE+D3 single point, 10 runs: from 1 s (2 atoms, 1,694 k-points, light settings) to 19 s (4 atoms, 864 k-points, spin-polarised, light settings) on 4 vCPUs, summing to 67 s.", "PBE+D3 relaxation, 3 runs (2 atoms, 6 steps): from 12 s (6,760 k-points) to 37 s (2,700 k-points, spin-polarised) on 4 vCPUs, summing to 69 s.", "PBE+D3 single point with band energies (2 atoms, 1,372 k-points, bands at 558 k-points): 3 s on 4 vCPUs (Intel Xeon).", "s-dftd3, D3 dispersion energies at several volumes (2 atoms): 2 s on 4 vCPUs (AMD EPYC).", "Together these used 9.4 vCPU-minutes."]}}